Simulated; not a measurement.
{"material": "HfO2 with Mg on 3.12% of the cation sites and compensating vacancies on 1.56% of the O sites, as a (111) film at -3% biaxial strain", "series": ["Fluorite oxides with 1 Mg on cation sites and 1 anion vacancy, in a cell of 32 formula units, as a (111) film at -3% strain: the host changes", "HfO2 with 1 X on cation sites and 1 anion vacancy, in a cell of 32 formula units, as a (111) film at -3% strain: the element X changes", "HfO2 with 1 Mg on cation sites and 1 anion vacancy, in a cell of 32 formula units, as a (111) film: the strain changes"], "method": "Plane-wave PAW DFT in our DFT code, with static nuclei, in a neutral periodic cell of 32 formula units, Hf31MgO63. Structures were searched with the learned potential PET-MAD, which also proposed the steps, and relaxed on r²SCAN+rVV10's forces at the k-point (¼, ¼, ¼). Values in r²SCAN, PBEsol and LDA are each relaxed again in that functional, on its own lattice, and HSE06's are single points on the r²SCAN+rVV10 structures. Energies, gaps and charges are taken on four k-points that include Γ, after a search for lower electronic states, which also tries spin in the main method, and in the others if the gap is narrow. A gap is between the last filled and the first empty level there, a defect's included. The smooth cutoff is centred at 570 eV, or 510 eV in HSE06. The film is a bulk cell with no surfaces, whose plane is held at this strain from the same composition's stress-free polar phase (positive is tensile). It can stretch and shear out of that plane. The polar phase's long axis is a, its polar and spacer layers alternate along b, and its polar axis is c. Space groups are those of the pure oxides. The starting state was tested for a plateau by relaxing its atoms further, towards 0.001 eV/Å, and then its cell if they moved, and any fall of over 0.5 meV per formula unit was kept. The reversed states and any minimum on a route weren't tested so. The cations are in one fixed quasi-random arrangement. Coordinations are Hoppe's effective ones, with their weighted bond lengths. The dopants' and vacancies' sites aren't searched again in the reversed state, so it can differ in energy. Uniform reversal is a climbing elastic band on which the rows of anions along c are held in step, as is the ions' net shift along a and b. The atoms are otherwise free. A barrier is its top over the starting state. That top wasn't tested for a second unstable direction, so a lower way may lie beside it. The polarisation is half the charge that a reversal moves along c, by Berry phases. Those phases, and the images' and the reversed state's energies, are at (¼, ¼, ¼). The steepest slope is the field along c at which the band's own path would run downhill throughout. Nothing is relaxed in a field, so it only estimates the intrinsic coercive field. Real films switch by nuclei and moving walls, at lower fields. The free path holds no atoms, and its barrier depends on the cell's size. It was searched with PET-MAD, on which its way between the saddles rests. The other methods have only the saddle that is highest in the main one.", "known_errors": ["The checks against measurements give mean differences, for r²SCAN+rVV10 unless another method is named. Our marks were set beforehand. A value's is in brackets, and changes between compositions or stresses have to be within 50% of their size, with 80% going the right way.", "The polarisation by the tetragonal route, against spontaneous ones inferred from Y-doped HfO2 films: 12% off on 3 values (mark 20%). This met our marks.", "That polarisation, against √3 times the remanent one of (111) HfO2 films with Ce, Y or Zr: 2.1 times as large on 5 values (mark 20%); the changes are 46% off; 2 of 2 go the right way. This missed our marks. A remanent value counts only the part of a film that is polar and switches.", "The steepest slope of a uniform reversal's energy against its polarisation, on the route where it's least, against the coercive fields along c of (111) HfO2 films with Ce, Y or Zr: 7.7 times as large on 5 values (mark 50%). This missed our marks. Films switch by nuclei and moving walls.", "Barriers have no measured values. Other dopants weren't checked, nor the effects of vacancies or strain.", "VASP's r²SCAN+rVV10 differs by 4% on 22 barriers (of 74 meV per formula unit on average).", "In undoped crystals, on 24 barriers (of 106 meV per formula unit on average), the differences from the RPA are 5% for r²SCAN+rVV10, 7% for r²SCAN, 5% for PBEsol, 9% for LDA and 12% for HSE06.", "The free path is searched twice, the second time harder, and the lower sound one is kept. ", "Our DFT code warns that the Berry phases' mesh is coarse, but 2×2×4 k-points changed 15 polarisations by 0.3% at most.", "Another quasi-random arrangement of the dopants changed 48 uniform barriers by 11% on average, and 37 meV per formula unit at most."], "doubts": ["Some of these results are doubtful; see the notes after them."], "starting_state": {"r²SCAN+rVV10": {"a_b_c_A": [5.156, 4.971, 5.007], "angles_deg": [87.6, 87.8, 87.8], "volume_per_cation_site_A3": 32.01, "by_element": {"Mg": {"coordination": 5.5, "bond_A": 2.066, "bader_charge_e": 1.76}, "Hf": {"coordination": 6.7, "bond_A": 2.107, "bader_charge_e": 2.72}, "O": {"coordination": 3.4, "bond_A": 2.105, "bader_charge_e": -1.37}}, "mean_anion_shifts_from_fluorite_A": {"tetragonal_along_a": 0.334, "polar_along_c": 0.29, "antipolar_along_c": 0.289}, "mean_stress_in_the_plane_GPa": -13.0}, "gap_eV": {"r²SCAN+rVV10": 4.23, "HSE06": 5.42}}, "uniform_reversal": {"by the tetragonal structure": {"motion": "The threefold oxygens go back through their fluorite sites, and the same layers end polar.", "barrier_meV_per_formula_unit": {"r²SCAN+rVV10": 41.0, "r²SCAN": 36.4, "PBEsol": 35.7, "LDA": 38.4, "HSE06": 25.5}, "HSE06_along_the_band": {"about": "The r²SCAN+rVV10 top is image 12, where the start is 0. HSE06 was run on each inner image whose r²SCAN+rVV10 energy over the start is positive and exceeds 80% of HSE06's at that top, and its highest counts as its top. Its own path wasn't relaxed.", "energy_by_image_meV_per_formula_unit": {"3": 21.2, "4": 24.1, "5": 15.8, "6": 2.1, "9": 1.1, "10": 12.6, "11": 22.2, "12": 25.5, "13": 24.2, "14": 19.3}}, "polarisation_uC_per_cm2": {"r²SCAN+rVV10": 54.6, "r²SCAN": 52.5, "PBEsol": 54.5, "LDA": 56.7}, "steepest_slope_as_a_field_there_and_back_MV_per_cm": {"r²SCAN+rVV10": [11.2, 8.2], "r²SCAN": [12.4, 6.9], "PBEsol": [10.6, 7.3], "LDA": [11.5, 8.0]}, "reversed_state's_energy_meV_per_formula_unit": {"r²SCAN+rVV10": 13.8, "r²SCAN": 13.5, "PBEsol": 12.8, "LDA": 13.2}, "r²SCAN+rVV10": {"band": "It began as a straight one by the undistorted tetragonal structure, since a band by way of the relaxed tetragonal minimum was higher.", "polarisation_normal_to_the_film_uC_per_cm2": 33.0, "anions'_mean_travel_against_the_cations_A": 0.566, "effective_charge_of_an_anion_over_that_travel_e": -1.96, "images": {"charge_switched_uC_per_cm2": [0.0, 6.3, 12.9, 19.7, 26.7, 34.8, 43.9, 51.3, 57.8, 61.7, 69.4, 76.5, 82.2, 90.6, 97.3, 103.2, 109.1], "energy_meV_per_formula_unit": [0.0, 6.1, 19.9, 33.8, 39.7, 34.2, 23.5, 17.4, 16.6, 21.3, 31.3, 39.3, 41.3, 36.8, 28.5, 18.8, 13.8], "largest_force_left_eV_per_A": 0.08}}, "top": {"r²SCAN+rVV10": {"a_b_c_A": [5.199, 5.009, 5.045], "angles_deg": [86.8, 87.0, 86.9], "volume_per_cation_site_A3": 32.71, "by_element": {"Mg": {"coordination": 5.2, "bond_A": 2.061, "bader_charge_e": 1.77}, "Hf": {"coordination": 6.4, "bond_A": 2.105, "bader_charge_e": 2.72}, "O": {"coordination": 3.3, "bond_A": 2.106, "bader_charge_e": -1.37}}, "mean_anion_shifts_from_fluorite_A": {"tetragonal_along_a": 0.302, "polar_along_c": -0.133, "antipolar_along_c": -0.127}, "mean_stress_in_the_plane_GPa": -8.1}, "gap_eV": {"r²SCAN+rVV10": 4.38, "HSE06": 5.52}}}, "with the layers changing roles": {"motion": "The spacer layers turn polar as the polar ones turn into spacers. Halfway is the Pbcn structure, or the tetragonal one where the antipolar shift vanishes.", "barrier_meV_per_formula_unit": {"r²SCAN+rVV10": 50.2, "r²SCAN": 42.0, "PBEsol": 44.7, "LDA": 52.0}, "HSE06_along_the_band": {"about": "The r²SCAN+rVV10 top is image 10, where the start is 0. HSE06 was run on each inner image whose r²SCAN+rVV10 energy over the start is positive and exceeds 80% of HSE06's at that top, and its highest counts as its top. Its own path wasn't relaxed.", "energy_by_image_meV_per_formula_unit": {"2": 18.6, "3": 22.7, "4": 9.2, "8": 7.7, "9": 24.3, "10": 33.3, "11": 33.3, "the band's end": 33.3}}, "polarisation_uC_per_cm2": {"r²SCAN+rVV10": 56.1, "r²SCAN": 53.6, "PBEsol": 56.0, "LDA": 58.7}, "steepest_slope_as_a_field_there_and_back_MV_per_cm": {"r²SCAN+rVV10": [10.6, 5.7], "PBEsol": [17.0, 9.0]}, "reversed_state's_energy_meV_per_formula_unit": {"r²SCAN+rVV10": 30.9, "r²SCAN": 30.5, "PBEsol": 31.7, "LDA": 34.1}, "no_field": "In r²SCAN and LDA the band takes another way, or is too irregular for one.", "antipolar_shift_near_halfway_A": {"r²SCAN+rVV10": 0.03, "r²SCAN": 0.05, "PBEsol": 0.04, "LDA": 0.02}, "r²SCAN+rVV10": {"polarisation_normal_to_the_film_uC_per_cm2": 33.9, "anions'_mean_travel_against_the_cations_A": 0.583, "effective_charge_of_an_anion_over_that_travel_e": -1.96, "images": {"charge_switched_uC_per_cm2": [0.0, 9.9, 19.1, 28.4, 41.4, 52.5, 59.1, 60.2, 67.1, 76.5, 85.5, 100.0, 112.2], "energy_meV_per_formula_unit": [0.0, 12.6, 31.1, 38.8, 29.4, 19.3, 16.5, 21.0, 30.7, 45.1, 50.4, 41.1, 30.9], "largest_force_left_eV_per_A": 0.06}}, "top": {"r²SCAN+rVV10": {"a_b_c_A": [5.222, 4.994, 5.054], "angles_deg": [86.8, 86.6, 86.8], "volume_per_cation_site_A3": 32.8, "by_element": {"Mg": {"coordination": 5.3, "bond_A": 2.071, "bader_charge_e": 1.77}, "Hf": {"coordination": 6.3, "bond_A": 2.098, "bader_charge_e": 2.72}, "O": {"coordination": 3.2, "bond_A": 2.1, "bader_charge_e": -1.37}}, "mean_anion_shifts_from_fluorite_A": {"tetragonal_along_a": 0.326, "polar_along_c": -0.151, "antipolar_along_c": 0.167}, "mean_stress_in_the_plane_GPa": -9.4}, "gap_eV": {"r²SCAN+rVV10": 4.46, "HSE06": 5.62}}}, "across the cation planes": {"motion": "The threefold oxygens go on through a plane of cations, by the Pbcm structure. That moves charge the opposite way to the other two routes.", "barrier_meV_per_formula_unit": {"r²SCAN+rVV10": 136.4, "r²SCAN": 148.3, "PBEsol": 138.9, "LDA": 134.6, "HSE06": 158.9}, "polarisation_uC_per_cm2": {"r²SCAN+rVV10": 65.2, "r²SCAN": 66.6, "PBEsol": 65.3, "LDA": 65.7}, "steepest_slope_as_a_field_there_and_back_MV_per_cm": {"r²SCAN+rVV10": [15.5, 16.5], "r²SCAN": [16.3, 17.7], "PBEsol": [16.0, 17.1], "LDA": [16.6, 17.0]}, "reversed_state's_energy_meV_per_formula_unit": {"r²SCAN+rVV10": 1.0, "r²SCAN": 1.2, "PBEsol": 1.0, "LDA": 0.6}, "r²SCAN+rVV10": {"polarisation_normal_to_the_film_uC_per_cm2": 39.4, "anions'_mean_travel_against_the_cations_A": 0.659, "effective_charge_of_an_anion_over_that_travel_e": -2.01, "images": {"charge_switched_uC_per_cm2": [0.0, 7.6, 17.8, 31.8, 48.5, 66.3, 84.4, 100.4, 113.5, 123.1, 130.4], "energy_meV_per_formula_unit": [0.0, 7.7, 32.1, 74.3, 118.2, 136.6, 117.8, 73.8, 31.5, 7.9, 1.0], "largest_force_left_eV_per_A": 0.06}}, "top": {"r²SCAN+rVV10": {"a_b_c_A": [5.173, 4.945, 4.943], "angles_deg": [88.6, 88.3, 87.9], "volume_per_cation_site_A3": 31.57, "by_element": {"Mg": {"coordination": 5.0, "bond_A": 1.992, "bader_charge_e": 1.76}, "Hf": {"coordination": 6.1, "bond_A": 2.095, "bader_charge_e": 2.71}, "O": {"coordination": 3.1, "bond_A": 2.083, "bader_charge_e": -1.36}}, "mean_anion_shifts_from_fluorite_A": {"tetragonal_along_a": 0.357, "polar_along_c": 0.615, "antipolar_along_c": 0.614}, "mean_stress_in_the_plane_GPa": -10.3}, "gap_eV": {"r²SCAN+rVV10": 4.05, "HSE06": 5.19}}}}, "easiest_uniform_route": {"r²SCAN+rVV10": "by the tetragonal structure", "r²SCAN": "by the tetragonal structure", "PBEsol": "by the tetragonal structure", "LDA": "by the tetragonal structure"}, "lowest_free_path_found": {"search": "PET-MAD relaxed 14 paths, towards 3 reversed states. The one that was kept, by its r²SCAN+rVV10 top, began as the route across the cation planes, taken by single rows of oxygen. It has 4 high summits in PET-MAD, of which r²SCAN+rVV10 refined 1.", "barrier_meV_per_formula_unit": {"r²SCAN+rVV10": 23.7, "r²SCAN": 24.9, "PBEsol": 23.2, "LDA": 24.0, "HSE06": 25.5}, "PET-MAD": {"deepest_well_on_the_way_under_both_polar_states_meV_per_formula_unit": 30}, "r²SCAN+rVV10": {"barrier_eV_per_cell": 0.76, "barrier_over_the_lowest_uniform_one": 0.58, "rows_of_oxygen_at_the_top": {"under a fifth of the way": 7, "on their way": 1, "over four fifths of the way": 0}}, "top": {"r²SCAN+rVV10": {"a_b_c_A": [5.148, 4.979, 5.017], "angles_deg": [87.4, 87.8, 87.8], "volume_per_cation_site_A3": 32.07, "by_element": {"Mg": {"coordination": 5.6, "bond_A": 2.072, "bader_charge_e": 1.76}, "Hf": {"coordination": 6.6, "bond_A": 2.105, "bader_charge_e": 2.72}, "O": {"coordination": 3.4, "bond_A": 2.102, "bader_charge_e": -1.36}}, "mean_anion_shifts_from_fluorite_A": {"tetragonal_along_a": 0.337, "polar_along_c": 0.347, "antipolar_along_c": 0.35}, "mean_stress_in_the_plane_GPa": -11.6}, "gap_eV": {"r²SCAN+rVV10": 4.26, "HSE06": 5.45}}}, "changes": {"from": "HfO2 with Mg on 3.12% of the cation sites and compensating vacancies on 1.56% of the O sites, as a (111) film at 0% biaxial strain", "the barrier to uniform reversal by the tetragonal structure, in meV per formula unit": {"r²SCAN+rVV10": -26.7, "r²SCAN": -29.7, "PBEsol": -26.8, "LDA": -24.3, "HSE06": -37.3, "methods_agree_on_the_sign": "yes"}, "the barrier to uniform reversal with the layers changing roles, in meV per formula unit": "Not compared, as the two cases' bands pass by different structures halfway.", "the barrier to uniform reversal across the cation planes, in meV per formula unit": {"r²SCAN+rVV10": -25.7, "r²SCAN": -24.7, "PBEsol": -23.7, "LDA": -26.6, "HSE06": -28.1, "methods_agree_on_the_sign": "yes"}, "the barrier on the lowest free path found, in meV per formula unit": {"r²SCAN+rVV10": -22.6, "r²SCAN": -15.1, "PBEsol": -14.8, "LDA": -21.7, "HSE06": -10.6, "methods_agree_on_the_sign": "yes"}, "the polarisation that reverses by the tetragonal structure, in μC/cm²": {"r²SCAN+rVV10": 4.5, "r²SCAN": 4.3, "PBEsol": 4.1, "LDA": 4.1, "methods_agree_on_the_sign": "yes"}, "the polarisation that reverses across the cation planes, in μC/cm²": {"r²SCAN+rVV10": -1.7, "r²SCAN": -1.4, "PBEsol": -1.3, "LDA": -0.6, "methods_agree_on_the_sign": "yes"}}, "r²SCAN+rVV10_structure_at_the_top_by_the_tetragonal_structure": {"cell_A": [[10.391, 0.281, 0.277], [0.259, 10.011, 0.277], [0.259, 0.281, 10.083]], "fractional_positions": {"Mg": "0.9932 0.0163 0.0398", "Hf": "0.9940 0.0026 0.5212; 0.9969 0.2375 0.2699; 0.0165 0.2353 0.7854; 0.9852 0.5057 0.0256; 0.9910 0.4922 0.5088; 0.9963 0.7467 0.2659; 0.0246 0.7291 0.7632; 0.2573 0.0129 0.2803; 0.2647 0.0108 0.7915; 0.2406 0.2515 0.0319; 0.2380 0.2551 0.5304; 0.2523 0.5146 0.2807; 0.2715 0.5099 0.7877; 0.2339 0.7583 0.0328; 0.2487 0.7621 0.5251; 0.4902 0.0064 0.0258; 0.4833 0.0014 0.5272; 0.5065 0.2366 0.2779; 0.5091 0.2485 0.7763; 0.4861 0.5116 0.0310; 0.4805 0.4898 0.5157; 0.5060 0.7387 0.2834; 0.5120 0.7422 0.7687; 0.7593 0.0030 0.2790; 0.7583 0.0219 0.7756; 0.7415 0.2448 0.0285; 0.7499 0.2604 0.5292; 0.7531 0.5049 0.2841; 0.7699 0.5134 0.7823; 0.7363 0.7478 0.0362; 0.7587 0.7605 0.5324", "O": "0.1416 0.1235 0.1590; 0.1044 0.1305 0.4057; 0.1505 0.1128 0.6543; 0.1181 0.1120 0.9111; 0.0780 0.3602 0.1258; 0.1464 0.3777 0.3853; 0.0800 0.3563 0.6288; 0.1734 0.3528 0.8680; 0.1327 0.6163 0.1481; 0.1025 0.6308 0.3993; 0.1611 0.6211 0.6525; 0.1156 0.6058 0.9010; 0.0834 0.8642 0.1299; 0.1531 0.8776 0.3843; 0.0925 0.8615 0.6257; 0.1528 0.8557 0.8696; 0.3925 0.1407 0.1523; 0.3521 0.1327 0.4028; 0.3979 0.1362 0.6532; 0.3624 0.1422 0.9028; 0.3224 0.4057 0.1199; 0.3988 0.3836 0.3748; 0.3311 0.3903 0.6297; 0.4265 0.4019 0.8766; 0.3852 0.6452 0.1551; 0.3513 0.6315 0.4016; 0.4104 0.6296 0.6494; 0.3601 0.6462 0.9017; 0.3257 0.9060 0.1179; 0.4047 0.8840 0.3851; 0.3400 0.8872 0.6363; 0.4261 0.8990 0.8726; 0.6392 0.1067 0.1496; 0.6049 0.1033 0.3992; 0.6476 0.1269 0.6506; 0.6106 0.1221 0.9032; 0.5767 0.3506 0.1203; 0.6502 0.3521 0.3744; 0.5875 0.3667 0.6271; 0.6771 0.3565 0.8678; 0.6324 0.6065 0.1523; 0.6028 0.6049 0.4023; 0.6622 0.6323 0.6560; 0.6132 0.6189 0.9029; 0.5762 0.8521 0.1262; 0.6620 0.8464 0.3703; 0.5984 0.8722 0.6282; 0.6852 0.8678 0.8808; 0.8846 0.1385 0.1557; 0.8515 0.1257 0.4042; 0.9005 0.1415 0.6491; 0.8659 0.1171 0.9015; 0.8235 0.3961 0.1207; 0.8980 0.3793 0.3794; 0.8296 0.4041 0.6208; 0.9228 0.3953 0.8750; 0.8841 0.6313 0.1547; 0.8497 0.6272 0.4017; 0.9126 0.6311 0.6441; 0.8675 0.6552 0.8974; 0.8342 0.8872 0.1206; 0.9043 0.8826 0.3888; 0.8511 0.8889 0.6483"}}, "notes_on_the_results": {"doubts": ["On the route with the layers changing roles none of HSE06's inner points lies above the end, so it's given no barrier.", "In PET-MAD the free path passes through a structure 30 meV per formula unit below both polar states. The barrier that is given counts from the start, and the climb out of that structure is larger."]}, "run_times": ["tighter r²SCAN+rVV10 relaxations of the phases in our DFT code, 6 runs (95 atoms): 55 to 131 s each on 8 vCPUs (AMD EPYC, Intel Xeon).", "one route's r²SCAN+rVV10 relaxations and elastic bands in our DFT code, with starts and steps from PET-MAD, 4 runs (95 atoms): 1,129 to 2,991 s each on 8 vCPUs (AMD EPYC, Intel Xeon).", "a search for paths with PET-MAD, and its r²SCAN+rVV10 saddles in our DFT code, 2 runs (95 atoms): 1,299 to 1,800 s each on 16 vCPUs (AMD EPYC).", "r²SCAN+rVV10 single points in our DFT code, with a search for lower electronic states and Bader charges (95 atoms): 2,480 s on 8 vCPUs (AMD EPYC).", "the phases, bands and saddle relaxed again in r²SCAN, in our DFT code, with steps from PET-MAD (95 atoms): 2,175 s on 8 vCPUs (AMD EPYC).", "tighter r²SCAN relaxations of the phases in our DFT code (95 atoms): 254 s on 8 vCPUs (AMD EPYC).", "r²SCAN single points in our DFT code, with a search for lower electronic states (95 atoms): 1,280 s on 8 vCPUs (Intel Xeon).", "the phases, bands and saddle relaxed again in PBEsol, in our DFT code, with steps from PET-MAD (95 atoms): 1,830 s on 8 vCPUs (AMD EPYC).", "tighter PBEsol relaxations of the phases in our DFT code (95 atoms): 339 s on 8 vCPUs (Intel Xeon).", "PBEsol single points in our DFT code, with a search for lower electronic states (95 atoms): 635 s on 8 vCPUs (Intel Xeon).", "the phases, bands and saddle relaxed again in LDA, in our DFT code, with steps from PET-MAD (95 atoms): 1,943 s on 8 vCPUs (AMD EPYC).", "tighter LDA relaxations of the phases in our DFT code (95 atoms): 195 s on 8 vCPUs (AMD EPYC).", "LDA single points in our DFT code, with a search for lower electronic states (95 atoms): 311 s on 8 vCPUs (Intel Xeon).", "HSE06 single points in our DFT code, with a search for lower electronic states (95 atoms): 5,102 s on 16 vCPUs (Intel Xeon).", "r²SCAN+rVV10 single points in our DFT code, with a search for lower electronic states and Berry phases (95 atoms): 2,249 s on 8 vCPUs (AMD EPYC).", "r²SCAN single points in our DFT code, with a search for lower electronic states and Berry phases (95 atoms): 2,205 s on 8 vCPUs (AMD EPYC).", "PBEsol single points in our DFT code, with a search for lower electronic states and Berry phases (95 atoms): 697 s on 8 vCPUs (AMD EPYC).", "LDA single points in our DFT code, with a search for lower electronic states and Berry phases (95 atoms): 640 s on 8 vCPUs (Intel Xeon).", "HSE06 single points in our DFT code, with a search for lower electronic states, 3 runs (95 atoms): 16 to 86 s each on one H100."]}